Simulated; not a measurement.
{"formula": "Ba2Pd4Ge3Sb", "space_group": "P-4m2", "property": "Bader charges", "method": {"name": "r²SCAN, with Bader's analysis of the density", "program": "our DFT code", "known_error": "In our tests on over 100 crystals, our DFT code's and VASP's mean charges of an element differed by 0.01 e in the median, and by about 0.3 e at most, in perchlorates, where our DFT code's match a calculation with all the electrons."}, "notes": ["Sites are numbered by element in the order of the structure's list, and are given only where an element's atoms differ by 0.05 e or more.", "A Bader charge is not an oxidation state: in a salt it's usually smaller, and in an alloy it also counts how the atoms share the space.", "Our own script averages the atoms' charges, and gives any maximum of the density on a bond between two like atoms of a non-metal or metalloid to those atoms.", "Electrons between the atoms, as in an electride, count as an atom's unless the density has a maximum there.", "The values leave out spin–orbit coupling."], "values": {"mean_charges_e": {"Ba": 1.28, "Pd": -0.61, "Ge": -0.03, "Sb": -0.04}, "charges_of_unlike_sites_e": {"Pd1": -0.54, "Pd2": -0.54, "Pd3": -0.68}, "mean_basin_volumes_Å3": {"Ba": 24.7, "Pd": 21.7, "Ge": 19.8, "Sb": 24.2}}, "structure": {"cell": {"a": 4.621, "c": 10.286}, "sites": [["Ba", "2g", 0, 0.5, 0.2471], ["Pd", "1a", 0, 0, 0], ["Pd", "1b", 0.5, 0.5, 0], ["Pd", "2g", 0, 0.5, 0.6348], ["Ge", "1c", 0.5, 0.5, 0.5], ["Ge", "2g", 0, 0.5, 0.8904], ["Sb", "1d", 0, 0, 0.5]], "relaxed_in": "r²SCAN", "starting_structure": "a calculated one from the Alexandria database"}, "ground_state": {"method": "r²SCAN", "program": "our DFT code", "energy_above_hull_meV_per_atom": 55, "magnetic_order": "none"}, "run_times": {"this_property": ["Our DFT code, r²SCAN single point with Bader charges (10 atoms, 384 k-points): 33 s on 4 vCPUs (AMD EPYC)."]}}